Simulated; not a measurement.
{"formula": "AgNbS4", "space_group": "P1", "property": "orbital make-up of the electronic states", "method": {"name": "r²SCAN, with Löwdin's projections of the states", "program": "our DFT code", "known_error": "In our tests on 61 crystals, our DFT code and VASP agreed within 0.05 eV on a centre and 1 point on a share nine times in ten, but another choice of orbitals often changes a share by 10 to 60% of itself, and typically moves a centre by 0.1 eV, or by 0.3 for an early metal's d and 0.7 for a metal's p."}, "notes": ["Our DFT code projects the states on free atoms' orbitals, made orthogonal by Löwdin's method, and our own script averages over energy, so counts and shares are approximate.", "A shell's centre is the mean energy of the middle 80% of its filled states, over all its element's atoms, and its marks are the means around their 10% and 90% points. Its count includes its share of the bonds, so a formally empty shell has one too.", "Energies are from the valence-band top, and states are counted down to −12 eV, or −17 for Nb 4d and S 3p. A shell may have gaps between its marks, so its centre is a mean and needn't be a level. Weight in a distant band can pull a mark far out, and the centre too.", "The shares of the highest filled and the lowest empty state are means over any states that are degenerate with them. Those within 0.3 eV can differ, since a flatter band nearby can outweigh that state.", "The rest of the states lies in shells that aren't named, such as most elements' outer s, or in no orbital, as between the atoms. Most metals' empty p shells aren't projected on, so their neighbours' counts and shares take in part of that weight.", "The remaining notes are on the crystal's structure and ground state.", "r²SCAN puts Cu's and Ag's filled d levels too high, so such a compound's gap is typically 0.6 to 1.1 eV too narrow, and can close."], "caution": "The crystal's structure or ground state is in some doubt; see the notes after the results.", "values": {"filled_shells": {"Ag 4d": {"electrons_per_atom": 9.8, "centre_eV": -3.69, "lower_mark_eV": -5.1, "upper_mark_eV": -2.3}, "Nb 4d": {"electrons_per_atom": 4.0, "centre_eV": null, "lower_mark_eV": null, "upper_mark_eV": -0.4}, "S 3p": {"electrons_per_atom": 4.4, "centre_eV": -3.9, "lower_mark_eV": -6.8, "upper_mark_eV": -1.3}}, "shares_within_0.3_eV_of_the_valence_band_top_percent": {"Nb 4d": 57, "S 3p": 31, "Ag 4d": 6, "the rest": 5}, "shares_within_0.3_eV_of_the_conduction_band_bottom_percent": {"S 3p": 51, "Nb 4d": 32, "Ag 4d": 2, "the rest": 15}, "shares_of_the_highest_filled_state_percent": {"S 3p": 48, "Nb 4d": 32, "Ag 4d": 13, "the rest": 8}, "shares_of_the_lowest_empty_state_percent": {"Nb 4d": 41, "S 3p": 34, "Ag 4d": 1, "the rest": 23}}, "structure": {"cell": {"a": 6.324, "b": 7.173, "c": 7.199, "alpha": 118.23, "beta": 96.92, "gamma": 97.14}, "sites": [["Ag", "1a", 0, 0, 0], ["Ag", "1a", 0.0369, 0.4321, 0.5936], ["Nb", "1a", 0.1982, 0.7359, 0.3118], ["Nb", "1a", 0.7445, 0.7332, 0.3103], ["S", "1a", 0.0212, 0.0507, 0.3675], ["S", "1a", 0.0181, 0.787, 0.625], ["S", "1a", 0.3988, 0.5151, 0.0171], ["S", "1a", 0.4566, 0.8335, 0.1013], ["S", "1a", 0.4838, 0.63, 0.5108], ["S", "1a", 0.5439, 0.9539, 0.6115], ["S", "1a", 0.9048, 0.3979, 0.1443], ["S", "1a", 0.9015, 0.5619, 0.9726]], "relaxed_in": "r²SCAN", "starting_structure": "a calculated one from the Alexandria database"}, "ground_state": {"method": "r²SCAN", "program": "our DFT code", "energy_above_hull_meV_per_atom": 71, "magnetic_order": "none"}, "notes_on_the_results": {"notes": ["Part of Nb 4d lies far down, among the s bands, which pull its lower mark down to −9.9 eV, and can pull its centre too, which comes out at −3.25 eV, so neither is given as a value.", "The remaining notes are on the crystal's structure and ground state.", "The crystal's relaxation moved far from the starting structure."]}, "run_times": {"this_property": ["Our DFT code, r²SCAN single point with density of states (12 atoms, 4×4×4 k-mesh, 9×9×9 k-mesh for the density of states): 59 s on 16 vCPUs (AMD EPYC)."]}}